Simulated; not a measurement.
{"formula": "GaSeBr7", "space_group": "Pc", "property": "electric field gradients and quadrupole couplings", "method": {"name": "r²SCAN+rVV10", "program": "dft", "known_error": "In our tests on 74 crystals, 83 quadrupole couplings of various elements lay typically 10% from the measured ones, and within 25% four times in five, though small ones can be far off."}, "notes": ["The gradients are for atoms at rest. Vzz is the tensor's principal value of largest size. A coupling is the size of eQVzz/h, for the isotope's tabulated quadrupole moment Q (Stone, IAEA, INDC(NDS)-0833, 2021). A site's number counts its element's sites in the structure's order.", "The remaining notes are on the crystal's structure and ground state.", "In a crystal of molecules, the gap in r²SCAN+rVV10 was typically 35 to 45% narrower than by G₀W₀ in our tests."], "values": {"sites": {"Ga": {"Vzz_1e21_V_per_m2": -1.11, "asymmetry": 0.62, "isotope": "69Ga", "quadrupole_coupling_size_MHz": 4.6, "highest_NQR_line_MHz": 2.45}, "Se": {"Vzz_1e21_V_per_m2": -18.2, "asymmetry": 0.26}, "Br1": {"Vzz_1e21_V_per_m2": 81.0, "asymmetry": 0.03, "Vzz_axis": "towards a neighbouring Se", "isotope": "79Br", "quadrupole_coupling_size_MHz": 605, "highest_NQR_line_MHz": 302}, "Br2": {"Vzz_1e21_V_per_m2": 34.4, "asymmetry": 0.53, "Vzz_axis": "towards a neighbouring Ga", "isotope": "79Br", "quadrupole_coupling_size_MHz": 257, "highest_NQR_line_MHz": 134}, "Br3": {"Vzz_1e21_V_per_m2": 84.7, "asymmetry": 0.01, "Vzz_axis": "towards a neighbouring Se", "isotope": "79Br", "quadrupole_coupling_size_MHz": 632, "highest_NQR_line_MHz": 316}, "Br4": {"Vzz_1e21_V_per_m2": 78.5, "asymmetry": 0.02, "Vzz_axis": "towards a neighbouring Se", "isotope": "79Br", "quadrupole_coupling_size_MHz": 586, "highest_NQR_line_MHz": 293}, "Br5": {"Vzz_1e21_V_per_m2": 33.5, "asymmetry": 0.38, "Vzz_axis": "towards a neighbouring Ga", "isotope": "79Br", "quadrupole_coupling_size_MHz": 250, "highest_NQR_line_MHz": 128}, "Br6": {"Vzz_1e21_V_per_m2": 32.0, "asymmetry": 0.7, "Vzz_axis": "towards a neighbouring Ga", "isotope": "79Br", "quadrupole_coupling_size_MHz": 239, "highest_NQR_line_MHz": 129}, "Br7": {"Vzz_1e21_V_per_m2": 36.8, "asymmetry": 0.29, "Vzz_axis": "along b (towards a neighbouring Ga)", "isotope": "79Br", "quadrupole_coupling_size_MHz": 275, "highest_NQR_line_MHz": 139}}}, "structure": {"cell": {"a": 6.513, "b": 6.442, "c": 14.593, "beta": 100.97}, "sites": [["Ga", "2a", 0, 0.0073, 0], ["Se", "2a", 0.2766, 0.4235, 0.163], ["Br", "2a", 0.1247, 0.3731, 0.7649], ["Br", "2a", 0.3389, 0.1273, 1.0004], ["Br", "2a", 0.4743, 0.1945, 0.2706], ["Br", "2a", 0.5469, 0.3615, 0.6341], ["Br", "2a", 0.7782, 0.153, 0.8708], ["Br", "2a", 0.9017, 0.1255, 0.138], ["Br", "2a", 0.9716, 0.3525, 0.49]], "relaxed_in": "r²SCAN+rVV10", "starting_structure": "a measured one from the Crystallography Open Database"}, "ground_state": {"method": "r²SCAN+rVV10", "program": "dft", "energy_above_hull_meV_per_atom": 0, "magnetic_order": "none"}, "notes_on_the_results": {"notes": ["By Löwdin's projections, Br1's p orbital along the axis of Vzz holds 1.20 electrons, and the two across it 1.93 each on average; Br3's p orbital along the axis of Vzz holds 1.18 electrons, and the two across it 1.93 each on average; Br4's p orbital along the axis of Vzz holds 1.22 electrons, and the two across it 1.93 each on average. These counts move charge from anions to cations, so they compare only between sites with like neighbours, and to about 0.03 electron. In our tests such counts followed large changes of a gradient, but not always those of about 10%."]}, "run_times": {"this_property": ["r²SCAN+rVV10 single point with electric field gradients (18 atoms, 72 k-points): 21 s on 16 vCPUs (Intel Xeon).", "r²SCAN+rVV10 single point (18 atoms, 72 k-points): 44 s on 16 vCPUs (Intel Xeon).", "Together these used 17 vCPU-minutes."]}}